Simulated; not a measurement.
{"step": "H in the O vacancy + H on a nearby anion → the vacancy + H₂, in a cell of charge +2", "site": "a vacancy of O", "place": "2.7 Å into the amorphous Al₂O₃ from interface 1, the Ga face, (0001), of GaN under Al₂O₃", "stack": "Al₂O₃ on GaN(0001)", "series": ["the reactions of one O vacancy (at O206, a vacancy of O) in a stack of Al₂O₃ on GaN(0001), by the reagent", "the step H in the O vacancy + H on a nearby anion → the vacancy + H₂, in a cell of charge +2, at the O vacancy of amorphous Al₂O₃ in a stack of Al₂O₃ on GaN(0001), by its depth at interface 1, the Ga face, (0001), of GaN under Al₂O₃"], "model": "The clean cell has 285 atoms and is 11.5 × 11.5 Å in the plane. It repeats 13 Å of GaN and 11 Å of amorphous Al₂O₃, with no vacuum. The cell is a periodic stack of 13 Å of GaN(0001), at its own r²SCAN lattice in the plane, and 11 Å of amorphous Al₂O₃, of about 3.2 g/cm³. The channel's two faces have 14 Ga–O, 12 N–Al, 3 N–H and 1 Ga–H bonds. The film has just enough oxygen to close every shell. The learned potentials NEP89 and PET-MAD melted the film and cooled it over about 110 ps, with restraints that kept the faces' chosen bonds, the layers and a small dipole, and hindered its crystallising. It was chosen from several such quenches for a clean gap and a weak field in the channel, in r²SCAN. r²SCAN made and undid 24 defects in it, to let it settle, and relaxed its atoms and its period. A real interface has many local structures, and this is only one model. The disorder of so small a cell leaves a built-in field of about 0.9 V/nm in the film, in HSE06, which shifts its levels with depth. The Al₂O₃ has partly ordered, following the crystal, with its O in five planes, so it is no true glass, though its band edges are taken as the glass's.", "method": "Plane-wave PAW DFT in our DFT code, with waves that fade out about a cutoff of 510 eV and end at 561, the one k-point (¼, ¼, ¼) and 0.01 eV of Gaussian smearing. A model of springs sketched routes for this step, with its possible partners and the sides from which they meet. A learned potential followed those, and proposed 4 routes. The meta-GGA r²SCAN took a single point at each one's top, and relaxed the ends of the lowest 3, with all atoms free in a fixed lattice. It ran a climbing-image nudged elastic band of five inner images on 1 of them. The screened hybrid HSE06 then relaxed that route's ends and band again. The values in the double range-separated hybrid HISS are single points on HSE06's structures. A charge's periodic images are removed by this study's own solution of Komsa and Pasquarello's model for layered dielectrics. A band edge is the bulk's in the same functional, lined up by the potential in its layer. Every functional's start, top and end were solved with a search for lower electronic states. This is one step at one site of one model, and another mechanism can be lower. The energies have no vibrations, tunnelling or temperature.", "known_errors": "Against 10 measured activation energies of H₂'s reaction with dangling bonds and of the H's loss, with zero-point terms, HSE06 was 0.35 eV off on average (16% of their size). That missed our marks, but beat predicting no change between like cases. The others' mean misses were: HISS 0.36 eV (17%), r²SCAN 0.39 eV (18%). At the Si and Ge of a channel, its barriers counted from H₂ in the gas were on average 0.33 eV too low (21%), and its energies to free an H atom 0.48 eV too high (18%). Some of the measured barriers count from H₂ dissolved in the oxide, which could move that first error by 0.1 eV (6%) either way. Those are all in Si, SiGe, SiC or SiO₂, and no other material's, passivant's or step's energy was checked. In 162 cases drawn at random, a wider search from another seed found a top over 0.1 eV lower in r²SCAN for 11, by up to 1.05 eV (65% of its barrier). In 124 cases, VASP's r²SCAN barrier on the same structures differed by 0.01 eV on average (0.9%).", "conventions": "The reaction energy is the end's less the start's. Each is this route's own local minimum, with the reactants or the products side by side, and their lowest form can lie well under it. Atoms keep their numbers in the clean stack, but for added ones and the site's own H, which follow those, and z runs across the layers. Each near atom is given in one periodic image, so a bond may cross the cell's edge. An IAO charge is an atom's charge in our DFT code's intrinsic atomic orbitals. This thin cell's gap is wider than the bulk's, so it can hold a carrier on atoms that it would leave in a thick layer.", "bonds_in_HSE06": {"broken": ["O153–H287", "Al174–H286", "Al203–O233", "O267–Al276"], "formed": ["Al211–O267", "H286–H287"]}, "barrier_eV": {"HSE06": 0.26, "HISS": 0.31, "r²SCAN": 0.16}, "reverse_barrier_eV": {"HSE06": 0.67, "HISS": 0.86, "r²SCAN": 0.61}, "reaction_energy_eV": {"HSE06": -0.41, "HISS": -0.55, "r²SCAN": -0.45}, "agreement_of_the_functionals": {"spread_of_the_barrier": "0.15 eV, or 58% of HSE06's barrier", "all_give_the_reaction_energy_one_sign": true}, "paths": {"HSE06": {"distance_along_it_angstrom": [0.0, 0.62, 1.12, 1.52, 1.95, 2.41, 2.92], "uncorrected_energy_eV": [0.0, 0.26, 0.01, -0.09, -0.22, -0.34, -0.39], "lengths_angstrom": {"O153–H287": [0.99, 1.25, 1.74, 1.96, 2.01, 2.0, 2.07], "Al174–H286": [1.79, 2.24, 2.34, 2.47, 2.51, 2.51, 2.55], "Al203–O233": [2.08, 2.09, 2.06, 2.08, 2.15, 2.4, 2.67], "Al211–O267": [2.7, 2.74, 2.67, 2.51, 2.19, 1.98, 1.94], "Al214–H286": [1.78, 1.81, 1.98, 2.07, 2.1, 2.1, 2.07], "O267–Al276": [1.92, 2.01, 2.12, 2.32, 2.71, 2.98, 3.1], "Al276–H286": [3.05, 2.99, 3.08, 3.17, 3.09, 3.06, 3.05], "H286–H287": [1.46, 0.95, 0.76, 0.75, 0.75, 0.75, 0.75]}}, "r²SCAN": {"distance_along_it_angstrom": [0.0, 0.54, 1.0, 1.44, 1.88, 2.39, 2.82], "uncorrected_energy_eV": [0.0, 0.16, -0.05, -0.16, -0.28, -0.4, -0.43], "lengths_angstrom": {"O153–H287": [1.0, 1.23, 1.7, 1.95, 1.98, 2.05, 2.06], "Al174–H286": [1.81, 2.23, 2.33, 2.48, 2.51, 2.53, 2.56], "Al203–O233": [2.07, 2.08, 2.06, 2.07, 2.15, 2.39, 2.62], "Al211–O267": [2.71, 2.74, 2.68, 2.54, 2.21, 1.99, 1.95], "Al214–H286": [1.77, 1.79, 1.95, 2.05, 2.09, 2.08, 2.06], "O267–Al276": [1.93, 2.01, 2.11, 2.3, 2.71, 3.01, 3.09], "Al276–H286": [3.02, 2.98, 3.05, 3.16, 3.07, 3.06, 3.05], "H286–H287": [1.42, 0.96, 0.76, 0.75, 0.75, 0.75, 0.75]}}}, "hydrogen's_vibrations_in_r²SCAN": {"moving_atoms_with_all_others_held": ["H286", "H287"], "harmonic_modes_per_cm": {"start": [821, 918, 1003, 1278, 1510, 2988], "top": [475, 740, 954, 1284, 1411, 1950], "end": [487, 523, 671, 902, 969, 4225]}, "note": "The top's unstable mode needs atoms that are held here, so it isn't among these, and the top's zero-point term keeps a mode too many.", "zero_point_energy_to_add_eV": {"barrier": {"H": -0.106, "D": -0.075}, "reverse_barrier": {"H": -0.06, "D": -0.042}, "reaction_energy": {"H": -0.046, "D": -0.032}}}, "rates": {"about": "Estimates as (kT/h) exp(−barrier/kT), with any zero-point term above, and with no entropy or tunnelling. They are for atoms that already lie as at that end, so the supply of a reactant isn't in them. A barrier under 0.15 eV has none, nor has a path with no top between its ends, or an end that is held or that lies over a dip. The isotope ratio is from the harmonic partition functions of the modes above. An error of 0.1 eV is a factor of 18 at 125 °C, and of 6 at 400 °C.", "forward at 125 °C": {"log10_per_second": {"HSE06": 11.0, "HISS": 10.3}, "spread_in_decades": 0.7, "rate_over_that_with_D_for_every_moving_H": 2.2}, "forward at 400 °C": {"log10_per_second": {"HSE06": 12.0, "HISS": 11.6}, "spread_in_decades": 0.4, "rate_over_that_with_D_for_every_moving_H": 1.5}, "reverse at 125 °C": {"log10_per_second": {"HSE06": 5.2, "HISS": 2.8, "r²SCAN": 6.0}, "spread_in_decades": 3.2, "rate_over_that_with_D_for_every_moving_H": 2.0}, "reverse at 400 °C": {"log10_per_second": {"HSE06": 8.6, "HISS": 7.2, "r²SCAN": 9.0}, "spread_in_decades": 1.8, "rate_over_that_with_D_for_every_moving_H": 1.6}}, "electrons_in_HSE06": {"gap of GaN, eV": 3.21, "start": {"iao_charges": {"H286": -0.29, "H287": 0.38, "Al174": 1.27, "Al276": 1.34, "Al214": 1.22, "O153": -0.7}}, "top": {"iao_charges": {"H286": -0.22, "H287": 0.27, "Al174": 1.34, "Al276": 1.34, "Al214": 1.25, "O153": -0.76}}, "end": {"iao_charges": {"H286": 0.07, "H287": 0.02, "Al174": 1.35, "Al276": 1.37, "Al214": 1.28, "O153": -0.86}}}, "ends_in_HSE06": {"start": [{"atom": "H286", "bonds_angstrom": {"Al214": 1.782, "Al174": 1.79}, "bond_angles_degrees": [108.8]}, {"atom": "H287", "bonds_angstrom": {"O153": 0.987}}, {"atom": "Al174", "bonds_angstrom": {"O169": 1.788, "H286": 1.79, "O207": 1.82, "O217": 1.834, "O177": 2.077}}, {"atom": "Al276", "bonds_angstrom": {"O154": 1.76, "O217": 1.823, "O234": 1.836, "O267": 1.916, "O153": 2.171}}, {"atom": "Al214", "bonds_angstrom": {"O156": 1.757, "H286": 1.782, "O177": 1.783, "O157": 1.79, "O161": 2.06}}, {"atom": "O153", "bonds_angstrom": {"H287": 0.987, "Ga138": 1.976, "Al196": 1.986, "Al276": 2.171}, "bond_angles_degrees": [97.3, 98.8, 107.5, 112.1, 112.6, 126.3]}], "end": [{"atom": "H286", "bonds_angstrom": {"H287": 0.75}}, {"atom": "H287", "bonds_angstrom": {"H286": 0.75}}, {"atom": "Al174", "bonds_angstrom": {"O169": 1.768, "O217": 1.786, "O207": 1.796, "O177": 1.899}, "bond_angles_degrees": [92.7, 99.8, 102.9, 112.5, 120.9, 129.2]}, {"atom": "Al276", "bonds_angstrom": {"O154": 1.755, "O153": 1.766, "O217": 1.807, "O234": 1.816}, "bond_angles_degrees": [82.0, 84.1, 108.7, 115.7, 126.9, 127.8]}, {"atom": "Al214", "bonds_angstrom": {"O156": 1.752, "O157": 1.794, "O177": 1.809, "O161": 1.83}, "bond_angles_degrees": [88.3, 94.7, 104.2, 106.7, 126.3, 128.6]}, {"atom": "O153", "bonds_angstrom": {"Al276": 1.766, "Ga138": 1.85, "Al196": 1.865}, "bond_angles_degrees": [100.4, 118.0, 125.3]}]}, "near_atoms_in_HSE06_angstrom": {"start": {"H287": [-0.19, -0.08, -0.16], "H286": [0.76, 0.28, 0.88], "O153": [-1.1, -0.16, -0.55], "Al276": [-2.12, 1.26, 0.74], "Al214": [2.32, 0.72, 0.13], "O217": [-1.15, 0.89, 2.23], "Al196": [-1.92, -1.81, 0.2], "Ga138": [-1.09, -0.16, -2.52], "O157": [1.53, 2.16, -0.59], "O156": [2.61, -0.82, -0.68], "Al174": [0.66, 1.07, 2.49], "O152": [-0.52, -2.84, -0.5], "O181": [-1.09, -2.14, 1.82], "O238": [1.8, -2.02, 1.43], "O234": [-2.83, -0.4, 1.04], "Al213": [0.38, -2.99, 1.05], "O177": [2.59, 1.36, 1.77], "N123": [0.24, -1.44, -3.01], "O154": [-2.17, 2.55, -0.46], "Al209": [-2.16, -0.56, 2.77], "O169": [0.93, -0.23, 3.69], "Al283": [2.05, -1.53, 3.14], "N133": [-2.91, -0.67, -2.9], "O207": [0.35, 2.73, 3.17], "Al200": [2.81, 3.25, 0.25], "O161": [3.96, 1.72, -0.61], "O267": [-3.66, 2.07, 1.54], "Al189": [-4.53, 0.19, 1.4], "O164": [-4.9, 0.72, -0.37], "O233": [-3.75, 0.3, 3.3], "Al275": [-3.27, 3.82, 0.46], "Al218": [1.79, 3.8, 3.11], "O175": [3.1, 2.74, 3.82], "Al211": [5.58, 2.17, 0.01], "Al203": [-4.66, -0.12, 5.13]}, "top, those over 0.1 Å from the start": {"H287": [0.0, 0.0, 0.0], "H286": [0.74, 0.12, 0.58], "Al276": [-2.04, 1.19, 0.65], "O217": [-1.05, 0.84, 2.16], "Al174": [0.69, 1.1, 2.6], "O177": [2.44, 1.23, 1.78]}, "end, those over 0.1 Å from the start": {"H287": [0.71, 0.16, 0.27], "H286": [1.06, -0.39, 0.63], "O153": [-1.06, -0.29, -0.71], "Al276": [-1.65, 0.97, 0.37], "Al214": [2.67, 0.77, 0.03], "O217": [-0.83, 0.8, 1.97], "Al196": [-1.82, -1.8, 0.09], "O157": [1.69, 2.15, -0.57], "O156": [2.78, -0.82, -0.7], "Al174": [0.79, 1.14, 2.65], "O152": [-0.47, -2.93, -0.52], "O234": [-2.7, -0.38, 0.97], "O177": [2.47, 1.19, 1.78], "O154": [-2.17, 2.46, -0.41], "Al209": [-2.01, -0.52, 2.68], "O207": [0.28, 2.75, 3.26], "Al200": [2.81, 3.38, 0.31], "O161": [4.16, 1.64, -0.56], "O267": [-4.26, 2.22, 1.48], "Al189": [-4.37, 0.26, 1.37], "O164": [-4.78, 0.66, -0.42], "O233": [-3.5, 0.46, 3.09], "Al218": [1.71, 3.84, 3.17], "O175": [2.95, 2.67, 3.82], "Al211": [5.79, 2.14, 0.16], "Al203": [-4.77, -0.18, 5.34]}}, "other_routes_in_r²SCAN": ["Its start relaxed to the end's bonds, or most of the way.", "Its start relaxed to the end's bonds, or most of the way."], "run_times": ["r²SCAN relaxation in our DFT code (285 atoms): 92 s on 16 vCPUs (AMD EPYC).", "r²SCAN single point with a search for lower states in our DFT code, 4 runs (285 to 286 atoms): 141 to 364 s each on 16 vCPUs (AMD EPYC, Intel Xeon).", "sketches of the reaction's routes from a model of springs: 6 s on 2 vCPUs (Intel Xeon).", "searches for saddles and their ends with a learned potential, and not DFT (286 atoms): 73 s on one shared H100.", "r²SCAN single point in our DFT code, 4 runs (286 atoms): 84 to 180 s each on 16 vCPUs (AMD EPYC, Intel Xeon).", "r²SCAN relaxation of a reaction's end in our DFT code, 6 runs (286 atoms): 84 to 554 s each on 16 vCPUs (AMD EPYC, Intel Xeon).", "r²SCAN elastic band in our DFT code (286 atoms): 2,463 s on 16 vCPUs (Intel Xeon).", "HSE06 relaxation in our DFT code (285 atoms): 342 s on 16 vCPUs (AMD EPYC).", "HSE06 single point with a search for lower states in our DFT code, 4 runs (285 to 286 atoms): 611 to 1,359 s each on 32 vCPUs (AMD EPYC, Intel Xeon).", "HSE06 relaxation of a reaction's end in our DFT code, 2 runs (286 atoms): 774 to 934 s each on 16 vCPUs (Intel Xeon).", "HSE06 elastic band in our DFT code (286 atoms): 3,080 s on 32 vCPUs (AMD EPYC).", "HISS single point with a search for lower states in our DFT code, 4 runs (285 to 286 atoms): 607 to 1,760 s each on 32 vCPUs (AMD EPYC, Intel Xeon).", "r²SCAN displacements of hydrogen in our DFT code, 3 runs (286 atoms): 408 to 1,959 s each on 16 vCPUs (AMD EPYC, Intel Xeon)."]}